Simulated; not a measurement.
{"formula": "CaLa3C", "space_group": "P2_1/c", "property": "orbital make-up of the electronic states", "method": {"name": "r²SCAN, with Löwdin's projections of the states", "program": "our DFT code", "known_error": "In our tests on 61 crystals, our DFT code and VASP agreed within 0.05 eV on a centre and 1 point on a share nine times in ten, but another choice of orbitals often changes a share by 10 to 60% of itself, and typically moves a centre by 0.1 eV, or by 0.3 for an early metal's d and 0.7 for a metal's p."}, "notes": ["Our DFT code projects the states on free atoms' orbitals, made orthogonal by Löwdin's method, and our own script averages over energy, so counts and shares are approximate.", "A shell's centre is the mean energy of the middle 80% of its filled states, over all its element's atoms, and its marks are the means around their 10% and 90% points. Its count includes its share of the bonds, so a formally empty shell has one too.", "Energies are from the Fermi level, and states are counted down to −12 eV, or −17 for La 5d and C 2p. A shell may have gaps between its marks, so its centre is a mean and needn't be a level. Weight in a distant band can pull a mark far out, and the centre too.", "Densities of states are of both spins, and are converged to about 5%, except beside narrow peaks and in dips. Those at the Fermi level are averaged over about 0.1 eV, so beside a steep edge they take in its tail.", "The rest of the states lies in shells that aren't named, such as most elements' outer s, or in no orbital, as between the atoms. Most metals' empty p shells aren't projected on, so their neighbours' counts and shares take in part of that weight.", "The empty d shell of Ca is projected on for the shares, and not for the counts.", "The d shells of Ca and La are wide enough to take in part of the neighbours' states, so their weight in the filled states and at the Fermi level can be too high.", "The f shell of La is empty in the free atom, so its count is mixed in from other states, and its weight in the filled states and at the Fermi level depends much on the projection.", "The remaining notes are on the crystal's structure and ground state.", "r²SCAN can give a metal moments that are too large, or that the real one lacks, and can choose the wrong order."], "values": {"filled_shells": {"La 5d": {"electrons_per_atom": 2.2, "centre_eV": -1.31, "lower_mark_eV": null, "upper_mark_eV": -0.3}, "La 4f": {"electrons_per_atom": 0.1, "centre_eV": -1.26, "lower_mark_eV": -4.2, "upper_mark_eV": -0.2}, "C 2p": {"electrons_per_atom": 3.1, "centre_eV": -1.85, "lower_mark_eV": -2.7, "upper_mark_eV": -0.9}}, "states_at_the_fermi_level_per_eV_per_atom": 0.65, "mean_states_per_eV_per_atom_in_ranges_from_the_fermi_level": {"−1.5 to 0 eV": 0.87, "−0.3 to 0 eV": 0.87, "0 to 0.3 eV": 0.84, "0 to 1.5 eV": 1.24}, "shares_at_the_fermi_level_percent": {"La 5d": 60, "Ca 3d": 12, "La 4f": 6, "C 2p": 5, "the rest": 18}, "states_at_the_fermi_level_per_eV_per_atom_of_its_element": {"Ca 3d": 0.38, "La 5d": 0.64, "La 4f": 0.06, "C 2p": 0.17}}, "structure": {"cell": {"a": 10.172, "b": 6.747, "c": 9.914, "beta": 100.25}, "sites": [["Ca", "4e", 0.0609, 0.1053, 0.1916], ["La", "4e", 0.2189, 0.6107, 0.0696], ["La", "4e", 0.3295, 0.08, 0.9441], ["La", "4e", 0.4403, 0.5723, 0.8185], ["C", "4e", 0.438, 0.743, 0.5535]], "relaxed_in": "r²SCAN", "starting_structure": "a calculated one from the Alexandria database"}, "ground_state": {"method": "r²SCAN", "program": "our DFT code", "energy_above_hull_meV_per_atom": 56, "magnetic_order": "ferromagnetic", "kind_of_order_is_decided_in_this_method": false}, "notes_on_the_results": {"notes": ["Part of La 5d lies far down, among the s bands, which pull its lower mark down to −4.6 eV, so that isn't given as a value.", "Within 1.5 eV of the Fermi level the density of states, per eV and atom and averaged over about 0.1 eV, is highest (1.57) at +1.40 eV. Within 1.5 eV of the Fermi level it is lowest (0.55) at −1.15 eV."]}, "run_times": {"this_property": ["Our DFT code, r²SCAN single point with density of states, with its SCF unconverged, 2 runs (20 atoms, 96 k-points, 490-point k-mesh for the density of states, spin-polarised): 6.5 to 8.6 min each on 16 vCPUs (Intel Xeon).", "Our DFT code, r²SCAN single point with density of states, 2 runs (20 atoms, 96 k-points, 490-point k-mesh for the density of states, spin-polarised): 16 min each on 32 vCPUs (Intel Xeon).", "Together these used 21 vCPU-hours.", "Of these, the runs added for the analysis of the shells (methods run: r²SCAN) used 10 vCPU-hours.", "Of these, the runs added for the analysis of the Fermi level (methods run: r²SCAN) used 11 vCPU-hours.", "A calculation may also rest on runs that weren't added for it."]}}